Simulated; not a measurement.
{"film": "amorphous GeO₂", "gas": "H₂O", "bond": "Ge–O", "reaction": "Ge–O + H₂O → Ge–OH + H–O", "method": "Plane-wave PAW DFT in VASP 6.6.1, at Γ, in fixed periodic cells with one molecule and no spin. The learned potential PET-MAD, with D3(BJ), proposed paths from each bond's roomiest sides, chose the bonds that DFT repeats, and chose the optimiser's steps. r²SCAN+rVV10 converged every minimum and saddle on its own forces at 400 eV, and relaxed down both sides of each saddle. Vibrations, and the energies that an outcome or a doubt quotes, are also at those settings. The other energies are single points at those structures, at 600 eV and with harder PAW datasets for most non-metals, in r²SCAN+rVV10, r²SCAN, rev-vdW-DF2 and PBE0-D3(BJ), of which the last three may prefer other structures. The top and the products were also tried as a triplet and with opposed spins, in r²SCAN+rVV10.", "cells": "The film is modelled by 6 periodic cells, with no surface, which were chosen from 11 for a low energy and a wide gap. First the learned potential PET-MAD-S 1.6 quenched them from the melt at a median of about 60 K/ps, with springs to keep hot anions from pairing. r²SCAN, in an earlier build of our DFT code, then aged each by keeping whichever of over 100 local disturbances lowered it, and r²SCAN+rVV10 relaxed it to zero stress. This record uses 3 of them, with their atoms relaxed again in VASP.", "atoms_in_a_cell": {"Ge": 36, "O": 72}, "check_against_measurements": "These reactions missed our check against the literature, which is thin, and covers only H₂O and H₂ at Si–O, Ge–O, Si–Si and Si–N. With zero-point energies, r²SCAN+rVV10's lowest energies of reaction were 0.5 to 1.6 eV under four measured enthalpies, in silica, a sodium silicate and amorphous silicon, with one sign right. That mean error of 1.1 eV, or 530% of their size, misses both our first mark of 35% and the looser 0.3 eV that replaced it. Looking afterwards, we found each measured value between our lowest and typical ones, so these quickly made cells' most strained bonds are probably weaker than those that such measurements see. Only two of three measured orders were right, as H₂ came out harder to free from silicon than from its nitride. Two barriers met their mark of 25% on average, which says little: H₂'s release from silicon was 36% too high, and SiO₂'s typical barrier for H₂O matched a value that a model only extrapolates from the growth of cracks.", "known_errors": "In 14 such reactions of small molecules, all four functionals put the top too low against CCSD(T), by 0.16 to 0.23 eV on average (12 to 18%). So their agreement doesn't bound the error, and a rate may be 10³ to 10⁴ times too high at 25 °C, though tunnelling would raise the true one. Their energies of reaction were 0.03 to 0.05 eV off (4 to 8%). At 26 bonds in films, none of them a sulphide or selenide, our second DFT code agreed in r²SCAN+rVV10 to about 0.01 eV (1 to 2%). So did a 2×2×2 mesh, but for In₂O₃ and silicon's Si–Si, where it was 0.05 to 0.08 eV higher (3 to 13%). The search can miss the molecule's lowest pose near a bond, which leaves a barrier too low. The rest is by the learned potential. In a cell twice as wide, tops moved by 0.05 eV on average (3%) and products by 0.08 eV (13%), mostly down. The choice of random bonds leaves a typical value unsure by about 0.2 eV (11% of a top, and 27% of an energy of reaction), and a lowest value depends on these cells' few most strained bonds. In eight cases of silicon's compounds with no metal, a search with twice the effort moved no lowest or median top or energy of reaction by over 0.07 eV (7% of their mean size).", "definitions": "The molecule H–Y splits across one of the film's bonds M–X, to give M–Y and X–H. Here M is Ge, X is O, and Y is the molecule's O. Energies over the free gas include the strain of making room in a cell of fixed volume, which a surface would spare, and which can outweigh the bonds' own energies in a dense film or for a large molecule. The molecule reacts alone, inside the film. A second molecule, a surface, a charge or a radical can lower the barrier greatly. Other reactions, as where H goes to an atom that isn't bonded to M, weren't searched, and may be easier or end lower. These products too may lie lower once they have moved further apart. The top is the path's highest saddle, and the barrier counts from the lowest minimum found before it, which is usually the intact molecule near the bond or bound to M. Its way through the film to that minimum isn't included, and may be the slower step. The potential also proposed other forms of the molecule and of the products near the path's two ends, and the ways between those and the path weren't followed. The energy of reaction is that of the products' lowest form found. Where the film relaxed lower once the gas was taken away, energies count from that. Rates are for one bond, by harmonic transition-state theory, with no tunnelling or back reaction. Only the molecule, M, X and X's own H vibrate, none more softly than 60 cm⁻¹. A prefactor goes with the barrier as given, and so holds the zero-point term. The rate at 1 bar is the rate once there times the chance that a molecule is there, in equilibrium with an ideal gas, and free energies have each gas at 1 bar. The film needn't last at these temperatures.", "search": "The cells have 432 such bonds. The potential searched 24 at random, and 24 more whose tops or products were their cell's lowest in a quicker look at the rest. At the random ones it found a saddle at 24. Those counts aren't DFT's.", "summary_eV": {"the lowest top over the free gas": {"r²SCAN+rVV10": -0.13, "r²SCAN": 0.11, "rev-vdW-DF2": -0.04, "PBE0-D3(BJ)": 0.16}, "the barrier at the bond with the lowest top": {"r²SCAN+rVV10": 0.54, "r²SCAN": 0.54, "rev-vdW-DF2": 0.47, "PBE0-D3(BJ)": 0.59}, "the lowest energy of reaction": {"r²SCAN+rVV10": -0.9, "r²SCAN": -0.68, "rev-vdW-DF2": -0.78, "PBE0-D3(BJ)": -0.73}, "a typical top over the free gas": {"r²SCAN+rVV10": 0.7, "r²SCAN": 0.92, "rev-vdW-DF2": 0.83, "PBE0-D3(BJ)": 0.96, "note": "It's over 3 bonds. M and X stay bonded at 2 of them."}, "a typical barrier": {"r²SCAN+rVV10": 1.37, "r²SCAN": 1.38, "rev-vdW-DF2": 1.33, "PBE0-D3(BJ)": 1.45, "note": "It's over 3 bonds. M and X stay bonded at 2 of them."}, "a typical energy of reaction": {"r²SCAN+rVV10": 0.04, "r²SCAN": 0.24, "rev-vdW-DF2": 0.18, "PBE0-D3(BJ)": 0.26, "note": "It's over 3 bonds. M and X stay bonded at 2 of them."}}, "methods_agree_on": {"the sign of the lowest energy of reaction": true, "the sign of a typical energy of reaction": true, "the order of the bonds' tops": false, "the order of their energies of reaction": true}, "bonds": [{"cell": 1, "atoms_M_and_X": [5, 64], "chosen_for": "being typical", "outcome": "The path has 2 saddles. The barrier counts from another minimum of the molecule's, which lies 0.48 eV under the path's start. The molecule rests on another atom than M, and the barrier includes its move from there, where it may split more easily. The products' lowest form is 0.34 eV under the path's own end.", "over_the_free_gas_and_the_bare_film_eV": {"before the top": {"r²SCAN+rVV10": -0.75, "r²SCAN": -0.52, "rev-vdW-DF2": -0.61, "PBE0-D3(BJ)": -0.51}, "top": {"r²SCAN+rVV10": 0.7, "r²SCAN": 0.92, "rev-vdW-DF2": 0.83, "PBE0-D3(BJ)": 0.98}, "products": {"r²SCAN+rVV10": -0.06, "r²SCAN": 0.12, "rev-vdW-DF2": 0.07, "PBE0-D3(BJ)": 0.11}}, "barrier_eV": {"r²SCAN+rVV10": 1.44, "r²SCAN": 1.45, "rev-vdW-DF2": 1.44, "PBE0-D3(BJ)": 1.49}, "r²SCAN+rVV10": {"zero-point_energies_to_add_eV": {"before the top": 0.12, "top": 0.01, "products": 0.12}, "top's_imaginary_wavenumber_with_the_rest_of_the_film_held_per_cm": 560, "each_step's_start,_saddle_and_end_over_the_path's_start,_at_the_search's_settings,_eV": [[0.0, 0.97, 0.48], [0.48, 0.68, 0.57]], "bare_film": {"M's_neighbours_Å": "O 1.76, O 1.76, O 1.76, O 1.77", "X's_neighbours_Å": "Ge 1.76, Ge 1.76", "angles_at_X_from_M_degrees": [126], "distances_Å": {"M–X": 1.76}, "Bader_charges": {"M": 2.48, "X": -1.26}, "gap_at_Γ_eV": {"r²SCAN+rVV10": 3.92, "PBE0-D3(BJ)": 6.01}}, "before the top": {"distances_Å": {"M–X": 1.76, "M–Y": 3.96, "Y–H": 0.98, "X–H": 4.94}, "Bader_charges": {"M": 2.48, "X": -1.26, "Y": -1.32, "H": 0.68}, "Y's_neighbours_Å": "H 0.98, H 0.98, Ge 2.13", "other_bonds_changed": {"made": {"Ge–O(Y)": 1}}, "gap_at_Γ_eV": {"r²SCAN+rVV10": 3.58, "PBE0-D3(BJ)": 5.65}}, "top": {"distances_Å": {"M–X": 1.95, "M–Y": 1.99, "Y–H": 1.37, "X–H": 1.11}, "Bader_charges": {"M": 2.49, "X": -1.26, "Y": -1.26, "H": 0.63}, "gap_at_Γ_eV": {"r²SCAN+rVV10": 3.66, "PBE0-D3(BJ)": 5.75}}, "products": {"distances_Å": {"M–X": 4.14, "M–Y": 1.79, "Y–H": 3.31, "X–H": 0.97}, "Bader_charges": {"M": 2.48, "X": -1.23, "Y": -1.32, "H": 0.64}, "Y's_neighbours_Å": "H 0.99, Ge 1.79, Ge 2.04", "other_bonds_changed": {"made": {"Ge–O(Y)": 1}}, "gap_at_Γ_eV": {"r²SCAN+rVV10": 3.57, "PBE0-D3(BJ)": 5.66}}, "atoms_about_M_at_the_top_Å": "Ge(M) 0.00 0.00 0.00; O 1.33 1.10 0.44; O -1.27 -0.83 0.94; O 1.11 -1.39 -0.31; O(X) -0.69 0.17 -1.82; O(Y) -1.21 1.58 -0.09; H(H) -1.30 0.93 -1.30; H -2.02 1.46 0.42; O -1.10 -2.68 -1.36; Ge 0.19 1.09 -3.11; O 1.23 2.19 -2.27; O 1.07 0.02 -4.14; O -3.37 2.43 -1.57; O -1.11 1.84 -4.01; O -2.02 4.24 0.25", "rates": {"25 °C": {"log10_prefactor_per_s": 14.5, "log10_rate_once_there_per_s": -9.9, "log10_rate_at_1_bar_per_s": -9.9, "its_range_over_the_methods": [-11.7, -9.9], "free_energy_of_reaction_eV": 0.5}, "400 °C": {"log10_prefactor_per_s": 13.7, "log10_rate_once_there_per_s": 2.9, "log10_rate_at_1_bar_per_s": -0.5, "its_range_over_the_methods": [-2.6, -0.5], "free_energy_of_reaction_eV": 1.11}, "900 °C": {"log10_prefactor_per_s": 13.4, "log10_rate_once_there_per_s": 7.2, "log10_rate_at_1_bar_per_s": 1.9, "its_range_over_the_methods": [0.7, 1.9], "free_energy_of_reaction_eV": 1.87}}}}, {"cell": 1, "atoms_M_and_X": [26, 59], "chosen_for": "a low top", "outcome": "The path has one saddle.", "over_the_free_gas_and_the_bare_film_eV": {"before the top": {"r²SCAN+rVV10": -0.78, "r²SCAN": -0.6, "rev-vdW-DF2": -0.59, "PBE0-D3(BJ)": -0.61}, "top": {"r²SCAN+rVV10": -0.13, "r²SCAN": 0.05, "rev-vdW-DF2": 0.02, "PBE0-D3(BJ)": 0.03}, "products": {"r²SCAN+rVV10": -0.78, "r²SCAN": -0.59, "rev-vdW-DF2": -0.56, "PBE0-D3(BJ)": -0.66}}, "barrier_eV": {"r²SCAN+rVV10": 0.65, "r²SCAN": 0.65, "rev-vdW-DF2": 0.61, "PBE0-D3(BJ)": 0.64}, "r²SCAN+rVV10": {"zero-point_energies_to_add_eV": {"before the top": 0.12, "top": 0.0, "products": 0.11}, "top's_imaginary_wavenumber_with_the_rest_of_the_film_held_per_cm": 1046, "bare_film": {"M's_neighbours_Å": "O 1.74, O 1.75, O 1.76, O 1.76", "X's_neighbours_Å": "Ge 1.75, Ge 1.75", "angles_at_X_from_M_degrees": [126], "distances_Å": {"M–X": 1.75}, "Bader_charges": {"M": 2.51, "X": -1.24}, "gap_at_Γ_eV": {"r²SCAN+rVV10": 3.92, "PBE0-D3(BJ)": 6.01}}, "before the top": {"distances_Å": {"M–X": 1.83, "M–Y": 1.99, "Y–H": 0.97, "X–H": 2.38}, "Bader_charges": {"M": 2.57, "X": -1.23, "Y": -1.28, "H": 0.65}, "Y's_neighbours_Å": "H 0.97, H 1.00, Ge 1.99", "gap_at_Γ_eV": {"r²SCAN+rVV10": 3.64, "PBE0-D3(BJ)": 5.72}}, "top": {"distances_Å": {"M–X": 2.04, "M–Y": 1.85, "Y–H": 1.18, "X–H": 1.27}, "Bader_charges": {"M": 2.55, "X": -1.23, "Y": -1.29, "H": 0.64}, "gap_at_Γ_eV": {"r²SCAN+rVV10": 3.89, "PBE0-D3(BJ)": 5.97}}, "products": {"distances_Å": {"M–X": 2.39, "M–Y": 1.75, "Y–H": 2.47, "X–H": 0.97}, "Bader_charges": {"M": 2.53, "X": -1.22, "Y": -1.25, "H": 0.63}, "Y's_neighbours_Å": "H 0.98, Ge 1.75", "gap_at_Γ_eV": {"r²SCAN+rVV10": 3.69, "PBE0-D3(BJ)": 5.81}}, "atoms_about_M_at_the_top_Å": "Ge(M) 0.00 0.00 0.00; O 0.36 0.69 -1.59; O -1.58 0.44 0.68; O 1.15 0.91 1.02; O(Y) 0.95 -1.56 0.27; O(X) -0.99 -1.58 -0.84; H(H) 0.14 -2.02 -0.47; H 1.93 -1.58 0.37; Ge -2.17 -2.33 0.24; O -1.48 -2.20 1.86; O 3.61 -1.36 0.71; O -2.33 -4.01 -0.27", "rates": {"25 °C": {"log10_prefactor_per_s": 14.5, "log10_rate_once_there_per_s": 3.5, "log10_rate_at_1_bar_per_s": 3.5, "its_range_over_the_methods": [3.5, 4.2], "free_energy_of_reaction_eV": -0.23}, "400 °C": {"log10_prefactor_per_s": 13.5, "log10_rate_once_there_per_s": 8.7, "log10_rate_at_1_bar_per_s": 5.7, "its_range_over_the_methods": [4.3, 5.7], "free_energy_of_reaction_eV": 0.37}, "900 °C": {"log10_prefactor_per_s": 13.2, "log10_rate_once_there_per_s": 10.4, "log10_rate_at_1_bar_per_s": 5.4, "its_range_over_the_methods": [4.6, 5.4], "free_energy_of_reaction_eV": 1.12}}}}, {"cell": 2, "atoms_M_and_X": [28, 40], "chosen_for": "being typical", "outcome": "The path has one saddle. The barrier counts from another minimum of the molecule's, which lies 0.71 eV under the path's start. M and X stay bonded in the products.", "over_the_free_gas_and_the_bare_film_eV": {"before the top": {"r²SCAN+rVV10": -0.66, "r²SCAN": -0.48, "rev-vdW-DF2": -0.53, "PBE0-D3(BJ)": -0.54}, "top": {"r²SCAN+rVV10": 0.65, "r²SCAN": 0.85, "rev-vdW-DF2": 0.73, "PBE0-D3(BJ)": 0.91}, "products": {"r²SCAN+rVV10": 0.09, "r²SCAN": 0.29, "rev-vdW-DF2": 0.23, "PBE0-D3(BJ)": 0.3}}, "barrier_eV": {"r²SCAN+rVV10": 1.3, "r²SCAN": 1.33, "rev-vdW-DF2": 1.26, "PBE0-D3(BJ)": 1.45}, "r²SCAN+rVV10": {"zero-point_energies_to_add_eV": {"before the top": 0.11, "top": -0.01, "products": 0.11}, "top's_imaginary_wavenumber_with_the_rest_of_the_film_held_per_cm": 831, "bare_film": {"M's_neighbours_Å": "O 1.75, O 1.75, O 1.75, O 1.76", "X's_neighbours_Å": "Ge 1.75, Ge 1.75", "angles_at_X_from_M_degrees": [132], "distances_Å": {"M–X": 1.75}, "Bader_charges": {"M": 2.5, "X": -1.26}, "gap_at_Γ_eV": {"r²SCAN+rVV10": 3.8, "PBE0-D3(BJ)": 5.89}}, "before the top": {"distances_Å": {"M–X": 1.75, "M–Y": 5.06, "Y–H": 0.98, "X–H": 5.6}, "Bader_charges": {"M": 2.5, "X": -1.26, "Y": -1.24, "H": 0.65}, "Y's_neighbours_Å": "H 0.97, H 0.98", "other_bonds_changed": {"made": {"Ge–O(Y)": 1}}, "gap_at_Γ_eV": {"r²SCAN+rVV10": 3.38, "PBE0-D3(BJ)": 5.46}}, "top": {"distances_Å": {"M–X": 1.98, "M–Y": 1.94, "Y–H": 1.2, "X–H": 1.22}, "Bader_charges": {"M": 2.52, "X": -1.29, "Y": -1.25, "H": 0.66}, "gap_at_Γ_eV": {"r²SCAN+rVV10": 3.62, "PBE0-D3(BJ)": 5.69}}, "products": {"distances_Å": {"M–X": 2.16, "M–Y": 1.79, "Y–H": 2.13, "X–H": 1.0}, "Bader_charges": {"M": 2.51, "X": -1.31, "Y": -1.24, "H": 0.69}, "Y's_neighbours_Å": "H 0.97, Ge 1.79", "gap_at_Γ_eV": {"r²SCAN+rVV10": 3.46, "PBE0-D3(BJ)": 5.53}}, "atoms_about_M_at_the_top_Å": "Ge(M) 0.00 0.00 0.00; O -1.56 0.53 -0.58; O 0.41 1.02 1.38; O -0.62 -1.48 0.80; O(Y) 1.39 -1.11 -0.78; O(X) 1.12 1.01 -1.28; H(H) 1.59 -0.11 -1.41; H 1.08 -1.92 -1.21; Ge 0.50 -2.29 1.83; O -0.76 -0.24 -3.11; Ge 1.15 2.46 -2.26; O 0.08 3.60 -1.49; O 3.80 0.01 -1.30; O 0.52 2.18 -3.88; O 2.80 3.04 -2.20", "rates": {"25 °C": {"log10_prefactor_per_s": 14.7, "log10_rate_once_there_per_s": -7.4, "log10_rate_at_1_bar_per_s": -7.4, "its_range_over_the_methods": [-10.1, -7.0], "free_energy_of_reaction_eV": 0.64}, "400 °C": {"log10_prefactor_per_s": 13.6, "log10_rate_once_there_per_s": 3.9, "log10_rate_at_1_bar_per_s": 0.4, "its_range_over_the_methods": [-1.5, 0.4], "free_energy_of_reaction_eV": 1.24}, "900 °C": {"log10_prefactor_per_s": 13.3, "log10_rate_once_there_per_s": 7.7, "log10_rate_at_1_bar_per_s": 2.6, "its_range_over_the_methods": [1.5, 2.6], "free_energy_of_reaction_eV": 2.01}}}}, {"cell": 3, "atoms_M_and_X": [15, 81], "chosen_for": "a low top and low products", "outcome": "The path has one saddle.", "over_the_free_gas_and_the_bare_film_eV": {"before the top": {"r²SCAN+rVV10": -0.67, "r²SCAN": -0.43, "rev-vdW-DF2": -0.51, "PBE0-D3(BJ)": -0.43}, "top": {"r²SCAN+rVV10": -0.13, "r²SCAN": 0.11, "rev-vdW-DF2": -0.04, "PBE0-D3(BJ)": 0.16}, "products": {"r²SCAN+rVV10": -0.9, "r²SCAN": -0.68, "rev-vdW-DF2": -0.78, "PBE0-D3(BJ)": -0.73}}, "barrier_eV": {"r²SCAN+rVV10": 0.54, "r²SCAN": 0.54, "rev-vdW-DF2": 0.47, "PBE0-D3(BJ)": 0.59}, "r²SCAN+rVV10": {"zero-point_energies_to_add_eV": {"before the top": 0.13, "top": 0.01, "products": 0.11}, "top's_imaginary_wavenumber_with_the_rest_of_the_film_held_per_cm": 898, "bare_film": {"M's_neighbours_Å": "O 1.75, O 1.75, O 1.76, O 1.77", "X's_neighbours_Å": "Ge 1.77, Ge 1.78", "angles_at_X_from_M_degrees": [114], "distances_Å": {"M–X": 1.77}, "Bader_charges": {"M": 2.5, "X": -1.21}, "gap_at_Γ_eV": {"r²SCAN+rVV10": 3.62, "PBE0-D3(BJ)": 5.71}}, "before the top": {"distances_Å": {"M–X": 1.84, "M–Y": 1.98, "Y–H": 0.98, "X–H": 2.25}, "Bader_charges": {"M": 2.56, "X": -1.21, "Y": -1.3, "H": 0.67}, "Y's_neighbours_Å": "H 0.98, H 1.00, Ge 1.98", "gap_at_Γ_eV": {"r²SCAN+rVV10": 3.24, "PBE0-D3(BJ)": 5.31}}, "top": {"distances_Å": {"M–X": 2.06, "M–Y": 1.89, "Y–H": 1.21, "X–H": 1.23}, "Bader_charges": {"M": 2.52, "X": -1.22, "Y": -1.25, "H": 0.64}, "gap_at_Γ_eV": {"r²SCAN+rVV10": 3.53, "PBE0-D3(BJ)": 5.6}}, "products": {"distances_Å": {"M–X": 3.34, "M–Y": 1.77, "Y–H": 1.69, "X–H": 0.99}, "Bader_charges": {"M": 2.5, "X": -1.23, "Y": -1.25, "H": 0.65}, "Y's_neighbours_Å": "H 0.97, Ge 1.77", "gap_at_Γ_eV": {"r²SCAN+rVV10": 3.04, "PBE0-D3(BJ)": 5.16}}, "atoms_about_M_at_the_top_Å": "Ge(M) 0.00 0.00 0.00; O 1.05 -1.01 -1.01; O -1.61 0.06 -0.76; O -0.12 -1.21 1.32; O(Y) -0.18 1.59 1.02; O(X) 1.00 1.56 -0.91; H(H) 0.41 2.04 0.07; H -1.12 1.80 1.17; O 2.49 0.53 0.96; O -2.08 0.43 2.26; Ge 2.72 1.48 -0.52; O -2.56 2.98 -0.13; O 0.02 4.23 -0.33; O 1.68 2.73 2.97; Ge -1.51 3.97 -1.17; O 3.44 3.08 -0.27", "rates": {"25 °C": {"log10_prefactor_per_s": 14.9, "log10_rate_once_there_per_s": 5.8, "log10_rate_at_1_bar_per_s": 5.8, "its_range_over_the_methods": [2.3, 5.8], "free_energy_of_reaction_eV": -0.34}, "400 °C": {"log10_prefactor_per_s": 14.0, "log10_rate_once_there_per_s": 10.0, "log10_rate_at_1_bar_per_s": 5.7, "its_range_over_the_methods": [3.5, 5.7], "free_energy_of_reaction_eV": 0.26}, "900 °C": {"log10_prefactor_per_s": 13.8, "log10_rate_once_there_per_s": 11.4, "log10_rate_at_1_bar_per_s": 5.4, "its_range_over_the_methods": [4.2, 5.4], "free_energy_of_reaction_eV": 1.03}}}}, {"cell": 3, "atoms_M_and_X": [29, 50], "chosen_for": "being typical", "outcome": "The path has one saddle. The barrier counts from another minimum of the molecule's, which lies 1.15 eV under the path's start. The molecule rests on another atom than M, and the barrier includes its move from there, where it may split more easily. M and X stay bonded in the products.", "over_the_free_gas_and_the_bare_film_eV": {"before the top": {"r²SCAN+rVV10": -0.62, "r²SCAN": -0.38, "rev-vdW-DF2": -0.37, "PBE0-D3(BJ)": -0.41}, "top": {"r²SCAN+rVV10": 0.74, "r²SCAN": 0.98, "rev-vdW-DF2": 0.93, "PBE0-D3(BJ)": 0.99}, "products": {"r²SCAN+rVV10": 0.08, "r²SCAN": 0.32, "rev-vdW-DF2": 0.24, "PBE0-D3(BJ)": 0.35}}, "barrier_eV": {"r²SCAN+rVV10": 1.36, "r²SCAN": 1.37, "rev-vdW-DF2": 1.3, "PBE0-D3(BJ)": 1.4}, "r²SCAN+rVV10": {"zero-point_energies_to_add_eV": {"before the top": 0.15, "top": 0.0, "products": 0.11}, "top's_imaginary_wavenumber_with_the_rest_of_the_film_held_per_cm": 838, "bare_film": {"M's_neighbours_Å": "O 1.75, O 1.75, O 1.75, O 1.76", "X's_neighbours_Å": "Ge 1.75, Ge 1.77", "angles_at_X_from_M_degrees": [122], "distances_Å": {"M–X": 1.75}, "Bader_charges": {"M": 2.5, "X": -1.25}, "gap_at_Γ_eV": {"r²SCAN+rVV10": 3.62, "PBE0-D3(BJ)": 5.71}}, "before the top": {"distances_Å": {"M–X": 1.75, "M–Y": 3.2, "Y–H": 0.98, "X–H": 3.4}, "Bader_charges": {"M": 2.48, "X": -1.25, "Y": -1.27, "H": 0.66}, "Y's_neighbours_Å": "H 0.98, H 0.99, Ge 2.06", "other_bonds_changed": {"made": {"Ge–O(Y)": 1}}, "gap_at_Γ_eV": {"r²SCAN+rVV10": 3.62, "PBE0-D3(BJ)": 5.7}}, "top": {"distances_Å": {"M–X": 1.91, "M–Y": 1.9, "Y–H": 1.2, "X–H": 1.23}, "Bader_charges": {"M": 2.55, "X": -1.29, "Y": -1.29, "H": 0.64}, "gap_at_Γ_eV": {"r²SCAN+rVV10": 3.52, "PBE0-D3(BJ)": 5.63}}, "products": {"distances_Å": {"M–X": 2.05, "M–Y": 1.8, "Y–H": 2.67, "X–H": 1.0}, "Bader_charges": {"M": 2.54, "X": -1.28, "Y": -1.29, "H": 0.66}, "Y's_neighbours_Å": "H 0.99, Ge 1.80", "gap_at_Γ_eV": {"r²SCAN+rVV10": 3.41, "PBE0-D3(BJ)": 5.52}}, "atoms_about_M_at_the_top_Å": "Ge(M) 0.00 0.00 0.00; O 0.94 -1.06 -1.05; O 0.96 0.61 1.36; O 0.00 1.56 -0.89; O(Y) -1.83 -0.20 -0.45; O(X) -0.74 -1.42 1.04; H(H) -1.68 -1.12 0.31; H -2.12 -0.45 -1.36; O -2.31 1.26 1.74; Ge -0.20 -2.93 1.76; O 1.15 -3.59 0.85; Ge -3.77 1.56 0.79; O -2.61 -1.22 3.03; O -3.37 -1.38 -2.06; O 0.32 -2.54 3.39; O -4.57 0.18 0.04; O -1.61 -3.99 1.66; O -3.82 -2.69 0.45; Ge -4.45 -1.42 -0.63", "rates": {"25 °C": {"log10_prefactor_per_s": 15.1, "log10_rate_once_there_per_s": -7.9, "log10_rate_at_1_bar_per_s": -8.1, "its_range_over_the_methods": [-11.9, -8.1], "free_energy_of_reaction_eV": 0.65}, "400 °C": {"log10_prefactor_per_s": 14.0, "log10_rate_once_there_per_s": 3.8, "log10_rate_at_1_bar_per_s": -0.9, "its_range_over_the_methods": [-2.8, -0.9], "free_energy_of_reaction_eV": 1.29}, "900 °C": {"log10_prefactor_per_s": 13.6, "log10_rate_once_there_per_s": 7.8, "log10_rate_at_1_bar_per_s": 1.6, "its_range_over_the_methods": [0.5, 1.6], "free_energy_of_reaction_eV": 2.11}}}}], "run_times": ["r²SCAN+rVV10 relaxation of the film alone, in VASP, 3 runs (108 atoms): 609 to 885 s each on 16 vCPUs (AMD EPYC, Intel Xeon).", "a search for the reaction's paths with the learned potential PET-MAD and D3(BJ), 3 runs (111 atoms): 3,139 to 4,906 s each on 8 vCPUs (AMD EPYC, Intel Xeon).", "r²SCAN+rVV10 search for the saddle and its two sides, in VASP, with the learned potential PET-MAD choosing the steps, 5 runs (111 atoms): 2,927 to 6,376 s each on 16 vCPUs (AMD EPYC).", "r²SCAN+rVV10 relaxation of the products, in VASP, with the learned potential PET-MAD choosing the steps, 5 runs (111 atoms): 502 to 1,055 s each on 16 vCPUs (AMD EPYC, Intel Xeon).", "single points in r²SCAN+rVV10, then rev-vdW-DF2, then r²SCAN, then PBE0-D3(BJ), in VASP, 19 runs (3 to 111 atoms): 158 to 4,792 s each on 16 vCPUs (AMD EPYC, Intel Xeon).", "r²SCAN+rVV10 vibrations of the reacting atoms, by finite differences, in VASP, 20 runs (108 to 111 atoms): 1,359 to 6,445 s each on 16 vCPUs (AMD EPYC, Intel Xeon).", "r²SCAN+rVV10 single points with no spin, opposed spins and as a triplet, in VASP, 10 runs (111 atoms): 1,096 to 2,562 s each on 16 vCPUs (AMD EPYC, Intel Xeon).", "r²SCAN+rVV10 relaxation of the film once the gas is taken out, in VASP, with the learned potential PET-MAD choosing the steps, 5 runs (108 atoms): 979 to 1,767 s each on 16 vCPUs (AMD EPYC, Intel Xeon).", "r²SCAN+rVV10 relaxation and vibrations of the free gas, in VASP (3 atoms): 507 s on 16 vCPUs (Intel Xeon)."]}